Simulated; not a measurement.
{"formula": "Cs2Ba3Cu2Sb2S10", "space_group": "C2/m", "property": "point defect", "of": {"defect": "O on S's site", "site": ["S", "8j", 0.1677, 0.2554, 0.2267]}, "method": {"name": "r²SCAN+rVV10 supercell at one k-point, searched from several starting structures in PBEsol, corrected for its size, and set against HSE06's band edges", "program": "VASP 6.6.1, with our DFT code for the band edges and the permittivity, and pydefect 0.10.1 for the correction"}, "notes": ["Charges from +2 to −2 were calculated, in a supercell of 57 atoms whose images lie 9.9 Å apart. There, at one mean-value k-point, away from Γ, VASP relaxed 19 defect structures with PBEsol, and then, with r²SCAN+rVV10, the best at each charge that the defect held. A relaxation stops, often at its first step in the second functional, once it is predicted to gain under 4 meV more in the first or 8 meV in the second, and that gain is counted. One that runs out of steps may have up to 50 meV left. The size correction (after Kumagai and Oba) uses a static permittivity of 10.0 to 14.6 by axis. Of three sites it is on the one that is lowest at a charge of 0, by 0.31 and 0.60 eV in PBEsol. Its other charges were started only there, and on another site its levels may differ.", "O₂ is taken as no richer than at 1000 K and 1 bar, and all else is at 0 K.", "An electron that might trap itself beside it wasn't sought. Only the nearest neighbours are listed, so longer bonds may be left out. HSE06 often makes so wide a gap too narrow, by a few tenths of an eV or, in the widest, by over 2 eV, so levels may lie further from one edge or both than is given, and one just inside the true gap may be missed. The edges' error also passes into the formation energies of charged states, and of those with a shallow or localised carrier.", "The remaining notes are on the crystal's structure and ground state.", "r²SCAN+rVV10 puts Cu's and Ag's filled d levels too high, so such a compound's gap is typically 0.6 to 1.1 eV too narrow, and can close."], "caution": "Some of these results are doubtful; see the notes after them.", "values": {"host_band_gap_eV": 2.41, "stable_charges": [0], "further_charges_may_be_stable": true, "transition_levels": [], "formation_energy_with_fermi_level_at_valence_band_top_eV": {"0": 0.86}, "formation_energy_with_fermi_level_in_mid_gap_eV": 0.86, "growth_for_these_energies": {"favours_the_defect": "most", "chemical_potentials_from_elements_at_0_K_eV": {"O": -2.55, "S": -0.56}, "in_equilibrium_with": ["solid BaS from the Materials Project", "solid Cs₃SbS₄ from the Materials Project", "solid BaSO₄ from the Materials Project", "solid Ba₈Sb₆S₁₇ from the Materials Project", "solid CsCu₂S₂ (structure by analogy)"]}}, "structure": {"cell": {"a": 16.109, "b": 7.41, "c": 9.362, "beta": 116.67}, "sites": [["Cs", "4i", 0.2888, 0, 0.0665], ["Ba", "2a", 0, 0, 0], ["Ba", "4i", 0.1655, 0, 0.5117], ["Cu", "4h", 0, 0.2923, 0.5], ["Sb", "4i", 0.4336, 0, 0.7772], ["S", "4i", 0.3844, 0, 0.4906], ["S", "8j", 0.063, 0.1448, 0.7359], ["S", "8j", 0.1677, 0.2554, 0.2267]], "relaxed_in": "r²SCAN+rVV10", "starting_structure": "a calculated one from the Open Quantum Materials Database"}, "ground_state": {"method": "r²SCAN+rVV10", "program": "our DFT code", "energy_above_hull_meV_per_atom": 0, "magnetic_order": "none"}, "notes_on_the_results": {"notes": ["Aligned by the mean electrostatic potential, HSE06's valence-band top lies 0.61 eV below r²SCAN+rVV10's, and its conduction-band bottom 0.23 eV above r²SCAN+rVV10's, whose gap is 1.57 eV with the supercell's settings. These values leave out spin–orbit coupling, which hardly changes the ground state's gap. Unless it is said below, a deep level stays put while those edges move, so its depth changes by that edge's shift.", "At a charge of 0, it has 1 Sb at 1.96 Å, where S had 1 Sb at 2.43 Å, and lies 0.5 Å off the site. At a charge of −2, it has 1 Sb at 1.96 Å, where S had 1 Sb at 2.43 Å, and lies 0.5 Å off the site. At a charge of +1 the defect has the localised hole. 30% of its orbital is on one Cu, with 23% on another Cu and 22% in all on two S nearby. The first Cu's 4 bonds to S, of 2.25 to 2.41 Å, change by between −0.10 and +0.02 Å.", "The following capture's numbers are only for information, and aren't settled, since the energy of one of its two charges isn't. At a charge of −2 the defect can capture a hole from the valence-band top, which frees 1.37 eV. The atoms then move, by 5.5 amu^½ Å in mass-weighted distance, and give 0.48 eV to phonons, so the emission peaks at 0.89 eV. Of that relaxation, 0.10 eV is the correction for the cell's size, mostly for the ions' polarisation beyond it. The motion and its forces are only those within the cell. By the forces that set off that motion, the phonons' mean energy is 16 meV, and so the Huang–Rhys factor is 31. That makes the band 0.20 eV wide at half its height in the cold, and 0.38 eV at 300 K. The two states' parabolas cross 0.42 eV up, which is the classical barrier to capture without light. Any error in HSE06's gap passes into these energies. This capture is at the level (−1/−2), 1.37 eV above the valence-band top and 1.04 eV below the conduction-band bottom. That isn't among the levels above, since the state at a charge of −1 misses being stable by 0.17 eV where it comes nearest. In that state, with one unpaired electron and 67% of the atoms' spin on two S, it has 1 Sb at 1.95 Å, where S had 1 Sb at 2.43 Å, and lies 0.6 Å off the site.", "At a charge of −2, but for the move of the conduction-band bottom to HSE06's, electrons are bound hardly more deeply than in the perfect crystal, if at all, and may lie on the host. So that charge isn't counted. A hole traps itself beside it by 0.21 eV, and in the perfect crystal by perhaps 0.16 eV, so the defect hardly binds it, and the energy and levels at a charge of +1 aren't counted. Whether a charge more negative than 0 is stable isn't known, since that turns on an energy that this method can't give.", "These numbers aren't settled, and are only for information. With the Fermi level at the valence-band top, the formation energy came out at 1.84 eV at a charge of +2, 0.65 eV at +1, 2.57 eV at −1 and 3.94 eV at −2. A localised carrier's energy is from an orbital of the distorted cell without it, and moves with its band edge from r²SCAN to HSE06. Counted from the valence-band top, the runs put the level (+1/0) at 0.21 eV and the level (0/−2) at 1.54 eV."], "on_the_method": {"known_error": "This sort of defect wasn't checked systematically, but donors' levels deeper than 0.1 eV were 0.4 eV from measured ones on average, and anion vacancies' 0.6 eV; formation energies were 0.5 eV off for Schottky and Frenkel pairs, nearly all in halides, and a like calculation of neutral oxygen vacancies was 0.8 eV off."}}, "run_times": {"this_property": ["Our DFT code, r²SCAN single point (19 atoms, 3×3×3 k-mesh): 12 s on 4 vCPUs (AMD EPYC).", "Our DFT code, r²SCAN single point (19 atoms, 100 k-points): 11 s on 16 vCPUs (AMD EPYC).", "Our DFT code, r²SCAN single point with band energies, 3 runs (19 atoms, 3×3×3 k-mesh): from 11 s (bands at 17 k-points) to 16 s (bands at 68 k-points) on 16 vCPUs (AMD EPYC), summing to 41 s.", "Our DFT code, HSE06 single point with band energies (19 atoms, 3×3×3 k-mesh, bands at 3 k-points): 3.1 min on 16 vCPUs (AMD EPYC).", "Our DFT code, r²SCAN single point with band energies (19 atoms, 36 k-points, bands at 4 k-points): 32 s on 4 vCPUs (Intel Xeon).", "Our DFT code, r²SCAN DFPT Γ-point phonons, permittivity and Born charges with their ground state (19 atoms, 36 k-points, further k-points of its own for the field's response): 64 s on 16 vCPUs (AMD EPYC).", "pydefect, finite-size charge corrections, 35 runs: 1 to 7 s each on 4 vCPUs (AMD EPYC), summing to 2.0 min.", "Its runs, timed or not, include those on the perfect crystal, and any on an element, but not those behind its hull of competing phases."]}}